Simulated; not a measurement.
{"formula": "Sc3InC", "space_group": "Pm-3m", "property": "optical response and colour of a metal", "method": {"name": "r²SCAN", "program": "dft", "known_error": "In our tests on 21 metals, its reflectance near 633 nm missed the measured one by 4 percentage points in the median, but by 19 to 28 in copper, TiN and AuAl₂, and in an earlier test by 38 in VN."}, "notes": ["The spectrum is that of independent particles, without local fields or spin–orbit coupling. The free electrons' damping isn't calculated, but taken as 0.1 eV. The transitions between bands are smeared by 0.1 eV, and their lifetimes, which would smooth peaks and dips, are left out.", "A reflectance is a flat surface's at normal incidence, and the colour is that of its mirror reflection in daylight. They and ε are means over polarisations. The film is free-standing and has that mean ε, and the sunlight is AM1.5G. The sphere is far smaller than the wavelength, and a value for a range is a mean over photon energy. The dip is the lowest clear local minimum from 390 to 750 nm, and its place is only rough."], "caution": "Some of these results are doubtful; see the notes after them.", "values": {"unscreened_plasma_energy_of_free_electrons_eV": null, "lowest_plasmon_eV": null, "interband_onset_eV": null, "reflectance_percent": {"450 nm": 56, "550 nm": 47, "633 nm": 42, "650 nm": 42}, "permittivity_at_633_nm": {"ε1": 14, "ε2": 13}, "dip_in_reflectance": {"wavelength_nm": 700, "reflectance_percent": 41}, "interband_ε2": {"0.5 eV": 23, "0.75 eV": 18, "1 eV": 16, "1.25 eV": 14, "1.5 eV": 15, "2 eV": 13, "3 eV": 16, "5 eV": 9.9}, "colour_CIELAB": {"L*": 74, "a*": -1, "b*": -9, "C*": 9}, "sunlight_absorbed_by_an_opaque_piece_percent": 54, "daylight_through_a_10_nm_film_percent": 24, "absorption_of_a_small_sphere_in_water_um2_per_um3": {"400 to 700 nm": 10, "700 to 1350 nm": 4.4}, "mean_interband_ε2_from_800_to_2500_nm": 17}, "structure": {"cell": {"a": 4.543}, "sites": [["Sc", "3c", 0, 0.5, 0.5], ["In", "1a", 0, 0, 0], ["C", "1b", 0.5, 0.5, 0.5]], "relaxed_in": "r²SCAN", "starting_structure": "a calculated one from the Materials Project"}, "ground_state": {"method": "r²SCAN", "program": "dft", "energy_above_hull_meV_per_atom": 0, "magnetic_order": "none"}, "notes_on_the_results": {"notes": ["In this method it is a semimetal, whose few free carriers depend on how the Fermi level is smeared. Their plasma energy comes out about 0.8 eV, which is too rough to count as a value, and the plasmon gets none either.", "Up to 8 eV, the mean ε₂ of the transitions between bands has local peaks of 24 at 2.6 eV, 14 at 3.6 eV and 10 at 5.0 eV. It is already over 1 at 0.3 eV, the lowest energy that is looked at, so no onset is given.", "Between 0.5 and 5 eV, a small sphere of it in water absorbs with its most prominent peak at 3.96 eV, where its cross-section for each volume is 55 μm² per μm³ and ε is −2.0 + 7.4i. The sphere's plasmon needs ε₁ near −3.5 and a small ε₂."]}, "run_times": {"this_property": ["r²SCAN single point with independent-particle optics (5 atoms, 686 k-points, 43 empty bands): 79 s on 4 vCPUs (AMD EPYC)."]}}